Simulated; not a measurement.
{"formula": "MnFe2Ru", "space_group": "F-43m", "property": "Mössbauer parameters", "of": {"nucleus": "99Ru"}, "method": {"name": "r²SCAN", "program": "dft", "known_error": "In our tests its isomer shifts missed 11 measured ones by 0.06 mm/s on average, of a range of 1.9."}, "notes": ["The parameters are for atoms at rest. Velocities are for the γ ray of 89.4 keV. The coupling is eQVzz, for the excited level's tabulated quadrupole moment Q of +231 mb (Stone, IAEA, INDC(NDS)-0833, 2021).", "The hyperfine field rests on the calculated magnetic order, leaves out its orbital and dipolar parts, which can be as large, and isn't given as a value. In our tests on two oxides, with parallel spins, it was 0.9 and 2.9 times the measured one.", "The isomer shift is against Ru metal, from the density at the nucleus by a straight line that is fitted to the measured shifts of 11 sites. Four of those are complex ions, which we calculated in salts of our own choice. We haven't compared this nucleus's calculated couplings with measured ones.", "The gradients are those of the magnetic state, whose order, uneven filling of the orbitals or slight distortion can give a site a gradient or an asymmetry that the structure's symmetry forbids.", "The remaining notes are on the crystal's structure and ground state.", "r²SCAN puts the magnetic metals Cr, Fe and Co too low in energy beside many of their compounds, so one that has been made can seem unstable, most of all where that element is among its competing phases.", "r²SCAN can give a metal moments that are too large, or that the real one lacks, and can choose the wrong order."], "caution": "The crystal's structure or ground state is in some doubt; see the notes after the results.", "values": {"sites": {"Ru": {"isomer_shift_mm_per_s": 0.01, "quadrupole_coupling_mm_per_s": 0.24, "Vzz_1e21_V_per_m2": 3.05, "asymmetry": 0, "Vzz_axis": "along ⟨111⟩ (along its bonds to Fe and Mn)", "contact_hyperfine_field_T": null}}}, "structure": {"cell": {"a": 5.903}, "sites": [["Mn", "4a", 0, 0, 0], ["Fe", "4b", 0.5, 0.5, 0.5], ["Fe", "4c", 0.25, 0.25, 0.25], ["Ru", "4d", 0.75, 0.75, 0.75]], "relaxed_in": "r²SCAN", "starting_structure": "a calculated one from the Alexandria database"}, "ground_state": {"method": "r²SCAN", "program": "dft", "energy_above_hull_meV_per_atom": 120, "magnetic_order": "antiferromagnetic"}, "notes_on_the_results": {"notes": ["At Ru the calculation gives a contact hyperfine field of size 1.4 T.", "By Löwdin's projections, Ru's d orbitals hold 7.57 electrons, and dxy + dx²−y² − (dxz + dyz)/2 − dz² is +0.16, with z along the axis of Vzz. These counts move charge from anions to cations, so they compare only between sites with like neighbours, and to about 0.03 electron. A positive imbalance makes Vzz more positive, but uneven p orbitals, which aren't counted, often outweigh it.", "The structure's symmetry would allow no gradient at Ru, but the magnetic order, or a distortion too slight to be shown, breaks that symmetry.", "The remaining notes are on the crystal's structure and ground state.", "The crystal's relaxation moved far from the starting structure.", "The crystal's relaxation began in space group I-4m2 with 4 atoms in the primitive cell, and ended within 0.03 Å of the higher symmetry of space group F-43m.", "In its magnetic order, a distortion strains the crystal by up to 1.5% and shifts atoms by up to 0.03 Å, which is averaged out in the structure that is given."]}, "run_times": {"this_property": ["r²SCAN single point with electric field gradients, 2 runs (8 atoms, spin-polarised): 1.9 min (1,800 k-points) and 3.6 min (4,000 k-points) on 16 vCPUs (Intel Xeon).", "r²SCAN single point (8 atoms, 864 k-points, spin-polarised): 71 s on 16 vCPUs (Intel Xeon).", "Together these used 1.8 vCPU-hours."]}}